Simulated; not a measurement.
{"formula": "MgO", "crystal": "MgO", "space_group": "Fm-3m", "property": "how much a point defect lowers the lattice thermal conductivity", "of": {"defect": "V on Mg's site", "site": "4a (0, 0, 0)", "charge": 0, "unpaired_electrons": 3, "guest's_distance_from_that_site_in_r²SCAN_Å": 0.0, "masses_amu": {"V": 50.9, "Mg": 24.3}, "1e20_per_cm3_as_percent_of_the_atoms": 0.092}, "series": ["Defects on Mg's site in MgO, at a charge of 0, as scatterers of heat", "V on Mg's site in MgO, at each charge, as a scatterer of heat", "V on Mg's site in different crystals, at a charge of 0, as a scatterer of heat"], "method": {"programs": "VASP 6.6.1 for the forces, phono3py 4.13 for three-phonon scattering and the Boltzmann equation, FourPhonon 1.3 for four-phonon scattering, and our own scripts for the sum over the three lowest branches, isotope scattering (by Tamura's formula), relaxations, force constants and T-matrix", "steps": ["The defect's spin and starting structure were taken from a separate search of ours in VASP, among several structures. By that search's energies in r²SCAN, set against HSE06's band edges, this is its stable charge for Fermi levels from 3.76 to 6.54 eV above the valence-band top, in a gap of 6.54 eV.", "It was relaxed in r²SCAN in supercells of 64 and 216 sites, and from r²SCAN's structure in HSE06 and in PBEsol in 64, each at that method's own lattice constants, with its spin held. Since one k-point can distort a defect in the small supercell, r²SCAN relaxed it there with 4 symmetric ones, and the force that one alone then leaves was taken out of the other two methods' relaxations. Its distances and stretching constants are given for the large supercell in r²SCAN, and for the small one in the other two. ", "In each of those, force constants were calculated for the guest and its first neighbours, and for any far-moved or spin-bearing atoms and their neighbours, by moves of ±0.02 Å, with symmetry used for equivalent atoms. In r²SCAN's small supercell that was done for the nearest 19 atoms, out to about the second neighbours, and every method takes the outer ones' part from there. HSE06 and PBEsol take the change from the small supercell to the large one from r²SCAN. Further out, to about 8 Å, the change in the force constants comes from the defect's strain and the pure crystal's third-order constants.", "Each phonon's rate of scattering is the T-matrix's, which holds to all orders for one defect in an endless crystal (after Mingo and others, 2010). It's averaged over the defect's orientations, multiplied by the concentration, and added to the phonon's other rates. A rate that is given for a frequency is a weighted mean over the phonons within about 12% of it, each scaled to it as the fourth power (or within about 20% and as the square, for the pure crystal's). So near a sharp resonance it can be far from the rate at that very frequency. Mass and bonds interfere, so their separate parts don't add up to the whole. A resonance here is a frequency at which one scattering channel's phase shift rises through an odd multiple of π/2, where that channel scatters as strongly as it can. It may be sharp or very broad, and is counted only if the shift goes on by at least 0.1π before it falls back. The shifts are found with the crystal's spectrum smoothed over about 0.2% of its highest frequency, so a resonance that needs a sharper feature of that spectrum, such as a flat band's edge, isn't counted. In 200 tests on coarser grids of frequencies and wavevectors, 96% gave the same result within 3%. In the others the lowest resonance moved by up to 60%, or was found on only one grid.", "The pure crystal was relaxed in each method, at 0 K and with no thermal expansion. HSE06's was relaxed in r²SCAN with the hybrid's change in the forces and stress added, as found in a supercell of 64 atoms.", "Its harmonic force constants come from moving each atom by ±0.02 Å, in r²SCAN in a supercell of 216 atoms. HSE06's and PBEsol's are those, plus the method's own difference from r²SCAN in 64 atoms. Each supercell has one k-point, away from Γ, and a cutoff of 420 eV. The dipoles' long-range part has VASP's Born charges in PBEsol, and the electronic permittivity in r²SCAN from our DFT code. It's multiplied by 1.01 in HSE06 and 0.92 in PBEsol, as fitted to their distant force constants.", "Its third- and fourth-order constants were fitted to the forces in small, randomly shaken supercells, in r²SCAN and in PBEsol. HSE06 has no fit of its own. It takes r²SCAN's, with the third order multiplied by 0.98, the ratio of the two methods' cubic forces in one shaken supercell.", "The conductivity is the lattice's alone, with three-phonon, four-phonon and natural isotope scattering, and is a mean over directions unless one is named. Relaxation times were summed over a mesh of 29,791 wavevectors, except in the three lowest branches, which our own script summed over 6,000 distinct ones that crowd towards Γ. There the three- and four-phonon rates are interpolated, with the three-phonon ones near Γ calculated on meshes two and four times as fine. For longer waves than were calculated, both are taken to fall as the square of the frequency. What the full solution of the Boltzmann equation adds to the relaxation times' result was taken from a mesh of 9,261 wavevectors, and the tunnelling between branches was added."], "known_error": "This method missed our pass mark against measurements at 300 K. For 11 impurities that give few free carriers, r²SCAN's added thermal resistivity is typically off by a factor of 1.6, either way, where the mark was 1.5. The worst three are off by 2.5 to 3, and the conductivity itself typically by 22%. Of 21 pairs of their samples that differ clearly, 15 are in the right order. A twelfth impurity gave no result. No oxide is in that check. The change in the force constants is cut off beyond the nearest atoms, in every method alike. Against r²SCAN's own forces for a frozen sound wave, on ten dopants, that put the bonds' part of the scattering off by about 10% in the middle of the acoustic band, and by a typical factor of 1.5 (2.7 at worst) at the lowest frequencies tested, either way. Against published calculations of 12 defects, r²SCAN's added resistivity is within 40% for nine. For three shallow dopants it's about two to four times smaller than theirs, which we haven't explained."}, "results": {"r²SCAN": {"mean_conductivity_at_300_K_W_per_m_K": {"pure": 50.4, "1e17 per cm³": 50.4, "1e18 per cm³": 50.3, "1e19 per cm³": 49.7, "1e20 per cm³": 45.3, "1e21 per cm³": 29.4}, "defects_per_cm3_that_lower_it_by": {"a tenth": 9.9e+19, "half": "over 1e21"}, "with_1e20_defects_per_cm3": {"fall_at_300_K_percent": 10, "added_thermal_resistivity_at_300_K_m_K_per_kW": 2.2, "conductivity_at_300_K_with_part_of_the_scattering_W_per_m_K": {"the change of mass alone": 44.4, "the change of the bonds alone": 48.3}, "other_conductivities_W_per_m_K": {"at 200 K": {"pure": 81.8, "with_defects": 69.9}, "at 400 K": {"pure": 36.0, "with_defects": 33.4}, "at 600 K": {"pure": 22.3, "with_defects": 21.3}, "with boundaries that limit free paths to 20 nm, at 300 K": {"pure": 19.7, "with_defects": 18.5}, "with boundaries that limit free paths to 100 nm, at 300 K": {"pure": 32.9, "with_defects": 29.8}, "with boundaries that limit free paths to 1000 nm, at 300 K": {"pure": 44.2, "with_defects": 39.5}}, "below_which_half_of_the_heat_is_carried_by_relaxation_times_at_300_K": {"frequency_THz": {"pure": 6.9}, "free_path_nm": {"pure": 33}}, "mean_scattering_rates_of_phonons_at_300_K_per_ns": {"2 THz": {"by_the_defects": 0.19, "by_their_mass_alone": 0.12, "by_their_bonds_alone": 0.094, "in_the_pure_crystal": 55}, "3 THz": {"by_the_defects": 0.87, "by_their_mass_alone": 0.8, "by_their_bonds_alone": 0.41, "in_the_pure_crystal": 140}, "4 THz": {"by_the_defects": 2.6, "by_their_mass_alone": 3.8, "by_their_bonds_alone": 1.1, "in_the_pure_crystal": 300}, "6 THz": {"by_the_defects": 14, "by_their_mass_alone": 77, "by_their_bonds_alone": 4.3, "in_the_pure_crystal": 330}, "8 THz": {"by_the_defects": 43, "by_their_mass_alone": 47, "by_their_bonds_alone": 14, "in_the_pure_crystal": 370}, "12 THz": {"by_the_defects": 48, "by_their_mass_alone": 16, "by_their_bonds_alone": 45, "in_the_pure_crystal": 540}}}, "lowest_resonance": {"frequency_THz": 14}, "the_guest's_neighbours": [{"to": "6 O", "distance_Å": 2.14, "stretching_constant_eV_per_Å2": 4.9}], "Mg's_neighbours_in_the_pure_crystal": [{"to": "6 O", "distance_Å": 2.1, "stretching_constant_eV_per_Å2": 1.4}], "principal_stiffnesses_against_moving_that_atom_alone_eV_per_Å2": {"V": [18.8, 18.8, 18.8], "Mg in the pure crystal": [12.3, 12.3, 12.3]}}, "HSE06": {"mean_conductivity_at_300_K_W_per_m_K": {"pure": 51.2, "1e17 per cm³": 51.2, "1e18 per cm³": 51.2, "1e19 per cm³": 50.6, "1e20 per cm³": 46.3, "1e21 per cm³": 30.4}, "defects_per_cm3_that_lower_it_by": {"a tenth": 1e+20, "half": "over 1e21"}, "with_1e20_defects_per_cm3": {"fall_at_300_K_percent": 9.6, "added_thermal_resistivity_at_300_K_m_K_per_kW": 2.1, "conductivity_at_300_K_with_part_of_the_scattering_W_per_m_K": {"the change of mass alone": 45.2, "the change of the bonds alone": 49.4}, "other_conductivities_W_per_m_K": {"at 200 K": {"pure": 83.3, "with_defects": 71.6}, "at 400 K": {"pure": 36.7, "with_defects": 34.1}, "at 600 K": {"pure": 22.6, "with_defects": 21.6}, "with boundaries that limit free paths to 20 nm, at 300 K": {"pure": 19.8, "with_defects": 18.6}, "with boundaries that limit free paths to 100 nm, at 300 K": {"pure": 33.2, "with_defects": 30.1}, "with boundaries that limit free paths to 1000 nm, at 300 K": {"pure": 44.8, "with_defects": 40.2}}, "below_which_half_of_the_heat_is_carried_by_relaxation_times_at_300_K": {"frequency_THz": {"pure": 6.8}, "free_path_nm": {"pure": 34}}, "mean_scattering_rates_of_phonons_at_300_K_per_ns": {"2 THz": {"by_the_defects": 0.19, "by_their_mass_alone": 0.13, "by_their_bonds_alone": 0.085, "in_the_pure_crystal": 53}, "3 THz": {"by_the_defects": 0.87, "by_their_mass_alone": 0.83, "by_their_bonds_alone": 0.37, "in_the_pure_crystal": 130}, "4 THz": {"by_the_defects": 2.6, "by_their_mass_alone": 3.9, "by_their_bonds_alone": 1.0, "in_the_pure_crystal": 290}, "6 THz": {"by_the_defects": 15, "by_their_mass_alone": 79, "by_their_bonds_alone": 3.8, "in_the_pure_crystal": 330}, "8 THz": {"by_the_defects": 41, "by_their_mass_alone": 45, "by_their_bonds_alone": 13, "in_the_pure_crystal": 370}, "12 THz": {"by_the_defects": 46, "by_their_mass_alone": 16, "by_their_bonds_alone": 42, "in_the_pure_crystal": 540}}}, "lowest_resonance": {"frequency_THz": 14}, "the_guest's_neighbours": [{"to": "6 O", "distance_Å": 2.14, "stretching_constant_eV_per_Å2": 4.6}], "Mg's_neighbours_in_the_pure_crystal": [{"to": "6 O", "distance_Å": 2.1, "stretching_constant_eV_per_Å2": 1.3}], "principal_stiffnesses_against_moving_that_atom_alone_eV_per_Å2": {"V": [18.5, 18.5, 18.5], "Mg in the pure crystal": [12.3, 12.3, 12.3]}}, "PBEsol": {"mean_conductivity_at_300_K_W_per_m_K": {"pure": 50.5, "1e17 per cm³": 50.5, "1e18 per cm³": 50.5, "1e19 per cm³": 49.9, "1e20 per cm³": 45.2, "1e21 per cm³": 28.7}, "defects_per_cm3_that_lower_it_by": {"a tenth": 9.2e+19, "half": "over 1e21"}, "with_1e20_defects_per_cm3": {"fall_at_300_K_percent": 11, "added_thermal_resistivity_at_300_K_m_K_per_kW": 2.4, "conductivity_at_300_K_with_part_of_the_scattering_W_per_m_K": {"the change of mass alone": 44.5, "the change of the bonds alone": 48.3}, "other_conductivities_W_per_m_K": {"at 200 K": {"pure": 81.1, "with_defects": 68.7}, "at 400 K": {"pure": 36.2, "with_defects": 33.3}, "at 600 K": {"pure": 22.3, "with_defects": 21.2}, "with boundaries that limit free paths to 20 nm, at 300 K": {"pure": 20.0, "with_defects": 18.7}, "with boundaries that limit free paths to 100 nm, at 300 K": {"pure": 33.5, "with_defects": 30.2}, "with boundaries that limit free paths to 1000 nm, at 300 K": {"pure": 44.8, "with_defects": 39.7}}, "below_which_half_of_the_heat_is_carried_by_relaxation_times_at_300_K": {"frequency_THz": {"pure": 6.9}, "free_path_nm": {"pure": 30}}, "mean_scattering_rates_of_phonons_at_300_K_per_ns": {"2 THz": {"by_the_defects": 0.2, "by_their_mass_alone": 0.14, "by_their_bonds_alone": 0.092, "in_the_pure_crystal": 55}, "3 THz": {"by_the_defects": 0.96, "by_their_mass_alone": 0.91, "by_their_bonds_alone": 0.4, "in_the_pure_crystal": 150}, "4 THz": {"by_the_defects": 2.9, "by_their_mass_alone": 4.4, "by_their_bonds_alone": 1.1, "in_the_pure_crystal": 290}, "6 THz": {"by_the_defects": 17, "by_their_mass_alone": 86, "by_their_bonds_alone": 4.4, "in_the_pure_crystal": 310}, "8 THz": {"by_the_defects": 41, "by_their_mass_alone": 38, "by_their_bonds_alone": 16, "in_the_pure_crystal": 350}, "12 THz": {"by_the_defects": 43, "by_their_mass_alone": 16, "by_their_bonds_alone": 42, "in_the_pure_crystal": 550}}}, "lowest_resonance": {"frequency_THz": 13}, "the_guest's_neighbours": [{"to": "6 O", "distance_Å": 2.13, "stretching_constant_eV_per_Å2": 4.3}], "Mg's_neighbours_in_the_pure_crystal": [{"to": "6 O", "distance_Å": 2.1, "stretching_constant_eV_per_Å2": 1.3}], "principal_stiffnesses_against_moving_that_atom_alone_eV_per_Å2": {"V": [17.2, 17.2, 17.2], "Mg in the pure crystal": [11.8, 11.8, 11.8]}}}, "agreement": "At 300 K, 1e20 of these defects per cm³ lower the mean conductivity by 10% in r²SCAN, 9.6% in HSE06 and 11% in PBEsol. So the methods agree closely on the added resistivity, whose largest value is 1.13 times the smallest. Beside that of the Mg that it replaces, the guest's mean stiffness is 53% higher in r²SCAN, 51% higher in HSE06 and 46% higher in PBEsol. In every method the change of mass alone scatters more than that of the bonds. The lowest resonance is at 14 THz in r²SCAN, 14 THz in HSE06 and 13 THz in PBEsol.", "structure": {"host": {"cell_in_Å": {"r²SCAN": {"a": 4.193}, "HSE06": {"a": 4.197}, "PBEsol": {"a": 4.208}}, "sites_in_r²SCAN": [["Mg", "4a", 0.0, 0.0, 0.0], ["O", "4b", 0.5, 0.5, 0.5]], "starting_structure": "a measured one from the Crystallography Open Database"}, "the_guest's_place_in_r²SCAN_as_fractions_of_the_cell": [0.0, 0.0, 0.0], "nearby_atoms_in_r²SCAN_in_Å_from_the_guest_with_x_along_a_and_y_in_the_plane_of_a_and_b": [["V", 0.0, 0.0, 0.0], ["O", 0.0, 0.0, 2.14], ["O", 0.0, 2.14, 0.0], ["O", -2.14, 0.0, 0.0], ["O", 2.14, 0.0, 0.0], ["O", 0.0, -2.14, 0.0], ["O", 0.0, 0.0, -2.14], ["Mg", 2.1, 2.1, 0.0], ["Mg", -2.1, -2.1, 0.0], ["Mg", -2.1, 0.0, -2.1], ["Mg", 0.0, 2.1, -2.1], ["Mg", 2.1, 0.0, 2.1], ["Mg", 0.0, -2.1, 2.1], ["Mg", 2.1, -2.1, 0.0], ["Mg", 0.0, -2.1, -2.1], ["Mg", 2.1, 0.0, -2.1], ["Mg", -2.1, 2.1, 0.0], ["Mg", -2.1, 0.0, 2.1], ["Mg", 0.0, 2.1, 2.1]]}, "notes": {"on all the methods": ["These values are for this defect alone, spread at random, with no clusters or precipitates. The higher concentrations may be far more than the crystal can dissolve.", "Scattering by the defect's spin, or by its hopping between equivalent distortions, is left out.", "Spin–orbit coupling is left out.", "In r²SCAN, the added resistivity at 1e20 per cm³ changes by 0.73% without the finest mesh of wavevectors, by relaxation times, and by 1.4% if the second neighbours' own force constants come from the strain alone.", "The pure crystal's own force constants and scattering rates were calculated once beforehand, in 138 core-hours, which the runs below leave out."]}, "run_times": ["r²SCAN relaxation in VASP, 2 runs (64 to 216 atoms): 386 to 1,279 s each on 32 vCPUs (AMD EPYC, Intel Xeon).", "r²SCAN relaxation in VASP (64 atoms): 103 s on 16 vCPUs (AMD EPYC).", "r²SCAN force constants in VASP (64 atoms): 1,106 s on 16 vCPUs (Intel Xeon).", "the change in the force constants, and the supercell's stability, 4 runs: 1 to 2 s each on 4 vCPUs (AMD EPYC, Intel Xeon).", "r²SCAN force constants in VASP, 2 runs (216 atoms): 2,270 to 3,561 s each on 32 vCPUs (AMD EPYC, Intel Xeon).", "the T-matrix, and the Boltzmann equation in phono3py, 3 runs: 268 to 275 s each on 16 vCPUs (Intel Xeon).", "the scattering's phase shifts, for any resonances, 3 runs: 64 to 75 s each on 16 vCPUs (AMD EPYC, Intel Xeon).", "HSE06 relaxation in VASP (64 atoms): 401 s on 16 vCPUs (AMD EPYC).", "HSE06 single point, with the orbitals' phases, in VASP (64 atoms): 205 s on 16 vCPUs (AMD EPYC).", "HSE06 force constants in VASP (64 atoms): 1,545 s on 16 vCPUs (AMD EPYC).", "PBEsol relaxation in VASP (64 atoms): 116 s on 16 vCPUs (AMD EPYC).", "PBEsol force constants in VASP (64 atoms): 306 s on 16 vCPUs (AMD EPYC)."]}